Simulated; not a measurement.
{"series": "on bare monoclinic HfO₂(-111): MCl₅ dissociates at its bond to Cl", "what_changes": "the central atom M", "about": "These values are gathered from the members' own records, and the series may have further members that aren't given here. A pair of members is compared in the methods that have both. The methods disagree on it if two put it in opposite orders, each by more than any stated margin, and it's otherwise too close to tell if one is within that margin. Signs are counted likewise. A percentage is null where the mean size is within the margin. Agreement between methods doesn't show that they're right.", "quantities": [{"quantity": "the barrier from the lowest earlier minimum on the surface to the saddle, in eV", "methods_and_checks": ["Plane-wave PAW DFT on slabs in the DFT code, with no zero-point terms. A learned potential proposed the structures, r²SCAN+rVV10 converged them, and any other method is a single point on those. This sort of step missed our check against measurements. Against 2 measured activation energies of water's and methanol's sticking on Si(001), with zero-point terms added, r²SCAN+rVV10 was off by 0.45 eV on average (123% of their mean size), and too low in each. On the same structures the error was 0.27 eV (74%) in HSE06-D3(BJ), 0.33 eV (92%) in rev-vdW-DF2, 0.15 eV (40%) in RPBE. An apparent activation energy of sticking is only a rough measure of the saddle's energy from the gas. No precursor was checked. RPBE has no dispersion term, so can put a state that dispersion binds, as it does a large adsorbed molecule, far too high. The methods' agreement is therefore also counted without it."], "members": [{"member": "Mo", "note": "Its own record lists a doubt.", "r²SCAN+rVV10": 0.3, "HSE06-D3(BJ)": 0.16, "rev-vdW-DF2": 0.32, "RPBE": 0.25, "ωB97M-V": 0.3}, {"member": "W", "r²SCAN+rVV10": 0.42, "HSE06-D3(BJ)": 0.32, "rev-vdW-DF2": 0.42, "RPBE": 0.42, "ωB97M-V": 0.45}], "agreement": {"margin": 0.03, "all methods but RPBE": {"on_each_member's_sign": {"agree": 2, "disagree": 0}, "on_each_pair's_order": {"agree": 1, "disagree": 0}}, "all methods": {"on_each_member's_sign": {"agree": 2, "disagree": 0}, "on_each_pair's_order": {"agree": 1, "disagree": 0}}, "HSE06-D3(BJ) against r²SCAN+rVV10": {"on_each_member's_sign": {"agree": 2, "disagree": 0}, "on_each_pair's_order": {"agree": 1, "disagree": 0}, "mean_difference": -0.12, "mean_absolute_difference_as_percent_of_the_mean_size": 33.3, "mean_absolute_difference_in_changes_between_members_as_percent_of_their_mean_size": 33.3}, "rev-vdW-DF2 against r²SCAN+rVV10": {"on_each_member's_sign": {"agree": 2, "disagree": 0}, "on_each_pair's_order": {"agree": 1, "disagree": 0}, "mean_difference": 0.01, "mean_absolute_difference_as_percent_of_the_mean_size": 2.8, "mean_absolute_difference_in_changes_between_members_as_percent_of_their_mean_size": 16.7}, "ωB97M-V against r²SCAN+rVV10": {"on_each_member's_sign": {"agree": 2, "disagree": 0}, "on_each_pair's_order": {"agree": 1, "disagree": 0}, "mean_difference": 0.015, "mean_absolute_difference_as_percent_of_the_mean_size": 4.2, "mean_absolute_difference_in_changes_between_members_as_percent_of_their_mean_size": 25.0}, "RPBE against r²SCAN+rVV10": {"on_each_member's_sign": {"agree": 2, "disagree": 0}, "on_each_pair's_order": {"agree": 1, "disagree": 0}, "mean_difference": -0.025, "mean_absolute_difference_as_percent_of_the_mean_size": 6.9, "mean_absolute_difference_in_changes_between_members_as_percent_of_their_mean_size": 41.7}}}, {"quantity": "the largest rise on the whole way from the reactants to the products, any desorption included, in eV", "methods_and_checks": ["Plane-wave PAW DFT on slabs in the DFT code, with no zero-point terms. A learned potential proposed the structures, r²SCAN+rVV10 converged them, and any other method is a single point on those. This sort of step missed our check against measurements. Against 2 measured activation energies of water's and methanol's sticking on Si(001), with zero-point terms added, r²SCAN+rVV10 was off by 0.45 eV on average (123% of their mean size), and too low in each. On the same structures the error was 0.27 eV (74%) in HSE06-D3(BJ), 0.33 eV (92%) in rev-vdW-DF2, 0.15 eV (40%) in RPBE. An apparent activation energy of sticking is only a rough measure of the saddle's energy from the gas. No precursor was checked. RPBE has no dispersion term, so can put a state that dispersion binds, as it does a large adsorbed molecule, far too high. The methods' agreement is therefore also counted without it."], "members": [{"member": "Mo", "note": "Its own record lists a doubt.", "r²SCAN+rVV10": 0.3, "HSE06-D3(BJ)": 0.16, "rev-vdW-DF2": 0.32, "RPBE": 0.25, "ωB97M-V": 0.3}, {"member": "W", "r²SCAN+rVV10": 0.42, "HSE06-D3(BJ)": 0.32, "rev-vdW-DF2": 0.42, "RPBE": 0.42, "ωB97M-V": 0.45}], "agreement": {"margin": 0.03, "all methods but RPBE": {"on_each_member's_sign": {"agree": 2, "disagree": 0}, "on_each_pair's_order": {"agree": 1, "disagree": 0}}, "all methods": {"on_each_member's_sign": {"agree": 2, "disagree": 0}, "on_each_pair's_order": {"agree": 1, "disagree": 0}}, "HSE06-D3(BJ) against r²SCAN+rVV10": {"on_each_member's_sign": {"agree": 2, "disagree": 0}, "on_each_pair's_order": {"agree": 1, "disagree": 0}, "mean_difference": -0.12, "mean_absolute_difference_as_percent_of_the_mean_size": 33.3, "mean_absolute_difference_in_changes_between_members_as_percent_of_their_mean_size": 33.3}, "rev-vdW-DF2 against r²SCAN+rVV10": {"on_each_member's_sign": {"agree": 2, "disagree": 0}, "on_each_pair's_order": {"agree": 1, "disagree": 0}, "mean_difference": 0.01, "mean_absolute_difference_as_percent_of_the_mean_size": 2.8, "mean_absolute_difference_in_changes_between_members_as_percent_of_their_mean_size": 16.7}, "ωB97M-V against r²SCAN+rVV10": {"on_each_member's_sign": {"agree": 2, "disagree": 0}, "on_each_pair's_order": {"agree": 1, "disagree": 0}, "mean_difference": 0.015, "mean_absolute_difference_as_percent_of_the_mean_size": 4.2, "mean_absolute_difference_in_changes_between_members_as_percent_of_their_mean_size": 25.0}, "RPBE against r²SCAN+rVV10": {"on_each_member's_sign": {"agree": 2, "disagree": 0}, "on_each_pair's_order": {"agree": 1, "disagree": 0}, "mean_difference": -0.025, "mean_absolute_difference_as_percent_of_the_mean_size": 6.9, "mean_absolute_difference_in_changes_between_members_as_percent_of_their_mean_size": 41.7}}}, {"quantity": "the saddle's energy from the gas, in eV", "methods_and_checks": ["Plane-wave PAW DFT on slabs in the DFT code, with no zero-point terms. A learned potential proposed the structures, r²SCAN+rVV10 converged them, and any other method is a single point on those. This sort of step missed our check against measurements. Against 2 measured activation energies of water's and methanol's sticking on Si(001), with zero-point terms added, r²SCAN+rVV10 was off by 0.45 eV on average (123% of their mean size), and too low in each. On the same structures the error was 0.27 eV (74%) in HSE06-D3(BJ), 0.33 eV (92%) in rev-vdW-DF2, 0.15 eV (40%) in RPBE. An apparent activation energy of sticking is only a rough measure of the saddle's energy from the gas. No precursor was checked. RPBE has no dispersion term, so can put a state that dispersion binds, as it does a large adsorbed molecule, far too high. The methods' agreement is therefore also counted without it."], "members": [{"member": "Mo", "note": "Its own record lists a doubt.", "r²SCAN+rVV10": -3.28, "HSE06-D3(BJ)": -3.65, "rev-vdW-DF2": -2.7, "RPBE": -1.02, "ωB97M-V": -3.54}, {"member": "W", "r²SCAN+rVV10": -3.31, "HSE06-D3(BJ)": -3.66, "rev-vdW-DF2": -2.74, "RPBE": -1.03, "ωB97M-V": -3.54}], "agreement": {"margin": 0.03, "all methods but RPBE": {"on_each_member's_sign": {"agree": 2, "disagree": 0}, "on_each_pair's_order": {"agree": 0, "disagree": 0, "too_close_to_tell": 1}}, "all methods": {"on_each_member's_sign": {"agree": 2, "disagree": 0}, "on_each_pair's_order": {"agree": 0, "disagree": 0, "too_close_to_tell": 1}}, "HSE06-D3(BJ) against r²SCAN+rVV10": {"on_each_member's_sign": {"agree": 2, "disagree": 0}, "on_each_pair's_order": {"agree": 0, "disagree": 0, "too_close_to_tell": 1}, "mean_difference": -0.36, "mean_absolute_difference_as_percent_of_the_mean_size": 10.9, "mean_absolute_difference_in_changes_between_members_as_percent_of_their_mean_size": 66.7}, "rev-vdW-DF2 against r²SCAN+rVV10": {"on_each_member's_sign": {"agree": 2, "disagree": 0}, "on_each_pair's_order": {"agree": 0, "disagree": 0, "too_close_to_tell": 1}, "mean_difference": 0.575, "mean_absolute_difference_as_percent_of_the_mean_size": 17.5, "mean_absolute_difference_in_changes_between_members_as_percent_of_their_mean_size": 33.3}, "ωB97M-V against r²SCAN+rVV10": {"on_each_member's_sign": {"agree": 2, "disagree": 0}, "on_each_pair's_order": {"agree": 0, "disagree": 0, "too_close_to_tell": 1}, "mean_difference": -0.245, "mean_absolute_difference_as_percent_of_the_mean_size": 7.4, "mean_absolute_difference_in_changes_between_members_as_percent_of_their_mean_size": 100.0}, "RPBE against r²SCAN+rVV10": {"on_each_member's_sign": {"agree": 2, "disagree": 0}, "on_each_pair's_order": {"agree": 0, "disagree": 0, "too_close_to_tell": 1}, "mean_difference": 2.27, "mean_absolute_difference_as_percent_of_the_mean_size": 68.9, "mean_absolute_difference_in_changes_between_members_as_percent_of_their_mean_size": 66.7}}}, {"quantity": "the adsorption energy, in eV", "methods_and_checks": ["Plane-wave PAW DFT on slabs in the DFT code, with no zero-point terms. A learned potential proposed the structures, r²SCAN+rVV10 converged them, and any other method is a single point on those. This sort of step missed our check against measurements. Against 2 measured activation energies of water's and methanol's sticking on Si(001), with zero-point terms added, r²SCAN+rVV10 was off by 0.45 eV on average (123% of their mean size), and too low in each. On the same structures the error was 0.27 eV (74%) in HSE06-D3(BJ), 0.33 eV (92%) in rev-vdW-DF2, 0.15 eV (40%) in RPBE. An apparent activation energy of sticking is only a rough measure of the saddle's energy from the gas. No precursor was checked. RPBE has no dispersion term, so can put a state that dispersion binds, as it does a large adsorbed molecule, far too high. The methods' agreement is therefore also counted without it."], "members": [{"member": "Mo", "note": "Its own record lists a doubt.", "r²SCAN+rVV10": -3.59, "HSE06-D3(BJ)": -3.81, "rev-vdW-DF2": -3.02, "RPBE": -1.28, "ωB97M-V": -3.83}, {"member": "W", "r²SCAN+rVV10": -3.73, "HSE06-D3(BJ)": -3.99, "rev-vdW-DF2": -3.16, "RPBE": -1.45, "ωB97M-V": -3.99}], "agreement": {"margin": 0.03, "all methods but RPBE": {"on_each_member's_sign": {"agree": 2, "disagree": 0}, "on_each_pair's_order": {"agree": 1, "disagree": 0}}, "all methods": {"on_each_member's_sign": {"agree": 2, "disagree": 0}, "on_each_pair's_order": {"agree": 1, "disagree": 0}}, "HSE06-D3(BJ) against r²SCAN+rVV10": {"on_each_member's_sign": {"agree": 2, "disagree": 0}, "on_each_pair's_order": {"agree": 1, "disagree": 0}, "mean_difference": -0.24, "mean_absolute_difference_as_percent_of_the_mean_size": 6.6, "mean_absolute_difference_in_changes_between_members_as_percent_of_their_mean_size": 28.6}, "rev-vdW-DF2 against r²SCAN+rVV10": {"on_each_member's_sign": {"agree": 2, "disagree": 0}, "on_each_pair's_order": {"agree": 1, "disagree": 0}, "mean_difference": 0.57, "mean_absolute_difference_as_percent_of_the_mean_size": 15.6, "mean_absolute_difference_in_changes_between_members_as_percent_of_their_mean_size": 0.0}, "ωB97M-V against r²SCAN+rVV10": {"on_each_member's_sign": {"agree": 2, "disagree": 0}, "on_each_pair's_order": {"agree": 1, "disagree": 0}, "mean_difference": -0.25, "mean_absolute_difference_as_percent_of_the_mean_size": 6.8, "mean_absolute_difference_in_changes_between_members_as_percent_of_their_mean_size": 14.3}, "RPBE against r²SCAN+rVV10": {"on_each_member's_sign": {"agree": 2, "disagree": 0}, "on_each_pair's_order": {"agree": 1, "disagree": 0}, "mean_difference": 2.29, "mean_absolute_difference_as_percent_of_the_mean_size": 62.7, "mean_absolute_difference_in_changes_between_members_as_percent_of_their_mean_size": 21.4}}}]}